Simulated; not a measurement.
{"material": "Ce(111) on YB₂(10−11) (aluminium diboride structure)", "family": "metal films on borides", "design": {"metal": "Ce(111)", "substrate": "YB2(10-11)"}, "interface": "Ce(111) on YB₂(10−11) (aluminium diboride structure)", "metal_structure": "fcc", "model": "A clean film on a clean face, at 0 K. It is strained to a common cell with at least six of its atoms to a layer, and never to a smaller one or a multiple of that, even where the two lattices match, so it usually meets the face at many different sites. The work of adhesion is the work to part them, or twice the metal's surface energy if that is less. The contact angle follows from it by the Young–Dupré equation.", "method": "r²SCAN+rVV10 with PAW at 450 eV, in the DFT code. The learned potential PET-MAD searched for the face's reconstruction and the film's placing, and DFT relaxed the lowest that it found, with the ceramic's lower half held and the film's outer layers rigid. There is no dipole correction. Each material's crystal and surface energy, and an insulator's band edges, were calculated once beforehand, and aren't among this design's timed runs.", "check_against_measurements": {"summary": "The work of adhesion was compared with published wetting, mostly read at second hand (Samsonov 1973, Passerone 2006 and 2007, and others). Nearly all is of liquid drops, whose works were divided by 0.78, the median ratio of the liquids' measured tensions to the calculated surface energies. On 18 pairs, changes were 1.21 J/m² off, against 1.36 for predicting none. All 18 were calculated to wet fully, though 13 were measured at over 90°, perhaps on oxidised faces. Each value is then twice the metal's surface energy, whatever the substrate. With one disputed pair, Cu on TiB₂, the method is no better than predicting no change. The height is unchecked. Those pairs are all on TiB₂, ZrB₂ and HfB₂, so the other borides are unchecked, as are films of Sb, Bi and compounds.", "properties": {"work of adhesion": {"bar": "missed, with an error in a change of 1.21 J/m² where at most 0.45 was allowed, and 55% of signs right where 80% were needed", "least_change_taken_as_resolved": "1.3 J/m²"}}}, "known_limit": "The work to part is the strained film's, while the metal's surface energy is the unstrained one. The contact angle, the cap on the work of adhesion and any interface energy therefore mix the two, and may be biased where the strain changes the film's area by over 5%, as it does in this cell. The size of that bias wasn't calculated.", "caution": "Some of these results are doubtful; see the notes after them.", "work_of_adhesion_J_per_m2": 2.63, "work_to_part_J_per_m2": 2.63, "work_to_part_before_sides_relax_J_per_m2": 3.22, "work_to_part_by_PET_MAD_J_per_m2": 2.41, "given_back_as_sides_relax_J_per_m2": {"film": 0.37, "ceramic": 0.23}, "contact_angle_degrees": 34, "metal_surface_energy_J_per_m2": 1.44, "ceramic_surface_energy_mean_of_both_faces_J_per_m2": 2.04, "first_layer_above_highest_ceramic_atom_angstrom": 2.5, "first_layer_to_nearest_ceramic_atom": {"Ce–B": {"least_angstrom": 2.55, "mean_angstrom": 3.13, "film_atoms": 9, "film_atoms_near_the_least": 5, "near_means_within_angstrom": 0.35}, "Ce–Y": {"least_angstrom": 3.21, "mean_angstrom": 3.49, "film_atoms": 9, "film_atoms_near_the_least": 6, "near_means_within_angstrom": 0.35}}, "in_the_top_angstrom_of_a_cell_of_the_bare_face": "1 Y and 2 B", "area_angstrom2": 79.0, "film_principal_strains": [-0.0211, -0.0297], "angle_as_laid_between_film_shortest_in_plane_bond_and_face_shortest_repeat_degrees": 30.2, "k_mesh": [3, 3, 1], "crystals": ["YB₂ is indexed in P6/mmm, with a = 3.294 Å, c = 3.857 Å, as DFT relaxed it. It started from the Crystallography Open Database's entry 1510853, which PET-MAD relaxed first."], "structure_relaxed_by_PET_MAD": {"cell_angstrom": [[1.863, -9.348, 0.0], [7.212, 6.232, 0.0], [0.0, 0.0, 29.241]], "elements": ["B", "B", "B", "B", "B", "Y", "Y", "Y", "Y", "Y", "B", "B", "B", "B", "B", "B", "B", "B", "B", "B", "Y", "Y", "Y", "Y", "Y", "B", "B", "B", "B", "B", "B", "B", "B", "B", "B", "Y", "Y", "Y", "Y", "Y", "B", "B", "B", "B", "B", "B", "B", "B", "B", "B", "Y", "Y", "Y", "Y", "Y", "B", "B", "B", "B", "B", "Ce", "Ce", "Ce", "Ce", "Ce", "Ce", "Ce", "Ce", "Ce", "Ce", "Ce", "Ce", "Ce", "Ce", "Ce", "Ce", "Ce", "Ce", "Ce", "Ce", "Ce", "Ce", "Ce", "Ce", "Ce", "Ce", "Ce", "Ce", "Ce", "Ce", "Ce", "Ce", "Ce", "Ce", "Ce", "Ce"], "positions_angstrom": [[6.786, 2.893, 5.525], [0.643, -0.222, 5.525], [3.576, -6.454, 5.525], [5.716, -0.222, 5.525], [4.646, -3.338, 5.525], [2.107, -4.208, 5.5], [3.177, -1.092, 5.5], [4.247, 2.024, 5.5], [8.249, -1.092, 5.5], [7.18, -4.208, 5.5], [6.774, 1.156, 6.014], [0.632, -1.96, 6.014], [1.702, 1.156, 6.014], [5.704, -1.96, 6.014], [4.635, -5.076, 6.014], [7.94, 0.756, 7.512], [1.797, -2.36, 7.512], [2.867, 0.756, 7.512], [6.87, -2.36, 7.512], [5.8, -5.476, 7.512], [6.402, 3.026, 7.958], [0.259, -0.09, 7.958], [3.192, -6.322, 7.958], [5.332, -0.09, 7.958], [4.262, -3.206, 7.958], [1.743, -4.082, 8.277], [2.813, -0.966, 8.277], [3.883, 2.15, 8.277], [7.885, -0.966, 8.277], [6.816, -4.082, 8.277], [2.817, -4.452, 9.86], [3.896, -1.337, 9.877], [4.961, 1.781, 9.866], [1.737, -7.565, 9.853], [6.023, 4.9, 9.86], [7.506, 0.901, 10.22], [1.367, -2.213, 10.181], [2.438, 0.902, 10.174], [6.433, -2.211, 10.23], [5.373, -5.325, 10.201], [2.8, -6.192, 10.602], [3.873, -3.08, 10.623], [4.941, 0.045, 10.626], [8.932, -3.068, 10.594], [6.017, 3.166, 10.616], [7.131, 2.805, 12.118], [0.959, -0.324, 12.058], [3.904, -6.586, 12.086], [6.02, -0.329, 12.177], [4.957, -3.464, 12.15], [2.475, -4.346, 12.55], [3.507, -1.217, 12.576], [4.631, 1.921, 12.543], [8.575, -1.21, 12.583], [7.527, -4.324, 12.604], [7.089, 1.065, 12.838], [0.91, -2.004, 12.712], [1.948, 1.053, 12.685], [5.987, -2.065, 12.841], [4.907, -5.222, 12.783], [14.418, 3.714, 15.728], [8.617, 0.427, 15.676], [14.713, -3.197, 15.002], [12.004, 2.639, 14.958], [9.449, -6.449, 14.934], [14.144, 0.507, 15.838], [12.53, -4.605, 16.039], [10.147, -3.313, 14.873], [11.297, -0.763, 14.917], [14.717, 2.512, 18.249], [9.802, -1.521, 18.158], [14.088, 5.769, 18.291], [12.083, 0.433, 18.241], [9.385, 1.662, 18.041], [15.205, -0.681, 18.152], [11.592, 3.716, 18.473], [10.222, -4.592, 18.277], [12.818, -2.446, 18.118], [8.663, -5.037, 21.073], [11.067, -2.96, 21.073], [8.042, -1.921, 21.073], [13.471, -0.882, 21.073], [10.446, 0.156, 21.073], [7.421, 1.195, 21.073], [12.85, 2.234, 21.073], [9.825, 3.272, 21.073], [12.229, 5.35, 21.073], [13.444, 3.965, 23.741], [8.636, -0.19, 23.741], [14.686, -2.267, 23.741], [11.04, 1.888, 23.741], [9.878, -6.422, 23.741], [14.066, 0.849, 23.741], [12.282, -4.344, 23.741], [9.257, -3.306, 23.741], [11.662, -1.228, 23.741]]}, "structure_relaxed_by_DFT": {"cell_angstrom": [[1.863, -9.348, 0.0], [7.212, 6.232, 0.0], [0.0, 0.0, 29.241]], "elements": ["B", "B", "B", "B", "B", "Y", "Y", "Y", "Y", "Y", "B", "B", "B", "B", "B", "B", "B", "B", "B", "B", "Y", "Y", "Y", "Y", "Y", "B", "B", "B", "B", "B", "B", "B", "B", "B", "B", "Y", "Y", "Y", "Y", "Y", "B", "B", "B", "B", "B", "B", "B", "B", "B", "B", "Y", "Y", "Y", "Y", "Y", "B", "B", "B", "B", "B", "Ce", "Ce", "Ce", "Ce", "Ce", "Ce", "Ce", "Ce", "Ce", "Ce", "Ce", "Ce", "Ce", "Ce", "Ce", "Ce", "Ce", "Ce", "Ce", "Ce", "Ce", "Ce", "Ce", "Ce", "Ce", "Ce", "Ce", "Ce", "Ce", "Ce", "Ce", "Ce", "Ce", "Ce", "Ce", "Ce"], "positions_angstrom": [[6.786, 2.893, 5.525], [0.643, -0.222, 5.525], [3.576, -6.454, 5.525], [5.716, -0.222, 5.525], [4.646, -3.338, 5.525], [2.107, -4.208, 5.5], [3.177, -1.092, 5.5], [4.247, 2.024, 5.5], [8.249, -1.092, 5.5], [7.18, -4.208, 5.5], [6.774, 1.156, 6.014], [0.632, -1.96, 6.014], [1.702, 1.156, 6.014], [5.704, -1.96, 6.014], [4.635, -5.076, 6.014], [7.94, 0.756, 7.512], [1.797, -2.36, 7.512], [2.867, 0.756, 7.512], [6.87, -2.36, 7.512], [5.8, -5.476, 7.512], [6.402, 3.026, 7.958], [0.259, -0.09, 7.958], [3.192, -6.322, 7.958], [5.332, -0.09, 7.958], [4.262, -3.206, 7.958], [1.743, -4.082, 8.277], [2.813, -0.966, 8.277], [3.883, 2.15, 8.277], [7.885, -0.966, 8.277], [6.816, -4.082, 8.277], [2.8, -4.447, 9.829], [3.882, -1.33, 9.844], [4.944, 1.783, 9.846], [1.72, -7.558, 9.833], [6.01, 4.909, 9.843], [7.489, 0.91, 10.186], [1.354, -2.205, 10.152], [2.423, 0.911, 10.139], [6.424, -2.205, 10.201], [5.361, -5.321, 10.164], [2.771, -6.185, 10.582], [3.857, -3.071, 10.595], [4.916, 0.055, 10.608], [8.911, -3.053, 10.583], [5.995, 3.177, 10.608], [7.077, 2.819, 12.072], [0.902, -0.29, 12.024], [3.847, -6.563, 12.035], [5.978, -0.304, 12.131], [4.924, -3.45, 12.093], [2.439, -4.329, 12.501], [3.474, -1.216, 12.517], [4.563, 1.936, 12.53], [8.515, -1.174, 12.586], [7.488, -4.325, 12.606], [7.025, 1.096, 12.787], [0.868, -1.969, 12.674], [1.91, 1.092, 12.653], [5.943, -2.057, 12.824], [4.848, -5.203, 12.719], [14.472, 3.684, 15.76], [8.659, 0.49, 15.809], [14.641, -3.26, 14.937], [12.083, 2.559, 14.883], [9.535, -6.422, 14.812], [14.328, -0.147, 15.985], [12.58, -4.767, 16.023], [10.26, -3.264, 14.816], [11.1, -0.605, 14.868], [14.757, 2.658, 18.254], [9.861, -1.557, 18.329], [14.042, 5.801, 18.333], [12.206, 0.618, 18.27], [9.377, 1.681, 18.155], [15.353, -0.532, 18.388], [11.661, 3.757, 18.407], [10.426, -4.686, 18.236], [12.74, -2.391, 18.228], [8.693, -5.032, 21.046], [11.097, -2.955, 21.046], [8.072, -1.916, 21.046], [13.501, -0.877, 21.046], [10.476, 0.161, 21.046], [7.451, 1.2, 21.046], [12.88, 2.239, 21.046], [9.855, 3.277, 21.046], [12.259, 5.354, 21.046], [13.474, 3.97, 23.714], [8.666, -0.185, 23.714], [14.716, -2.262, 23.714], [11.07, 1.892, 23.714], [9.908, -6.417, 23.714], [14.095, 0.854, 23.714], [12.312, -4.34, 23.714], [9.287, -3.301, 23.714], [11.691, -1.224, 23.714]]}, "notes_on_the_results": {"warnings": ["The first layer's atoms have moved sideways against one another by 0.8 Å in rms, so that layer has turned or rearranged under the rest of the film, and the results are for that structure. In PET-MAD this placing takes 2.41 J/m² to part, against a median of 2.33 for all 16.", "The ceramic's top, from which the height is taken, is at its highest B, and 0.21 Å above the bare face's. Of the atoms in its outer 1 Å, 4 of 10 B have risen by 0.10 to 0.25 Å and 1 of 5 Y has sunk by 0.11 Å. The rest have kept their heights within 0.1 Å.", "Relaxed from where they part, the two sides would give 2.75 J/m². The work to part is less, since a side lies lower when it's relaxed as it was first made."]}, "run_times": ["search of a film's placings with PET-MAD (96 atoms): 69 s on 16 vCPUs (AMD EPYC).", "r²SCAN+rVV10 relaxation of a slab, 9 runs (36 to 96 atoms): 4,321 to 6,578 s each on 16 vCPUs (AMD EPYC, Intel Xeon).", "r²SCAN+rVV10 relaxation of a slab, 2 runs (60 atoms): 55 to 88 s each on 16 vCPUs (AMD EPYC)."]}